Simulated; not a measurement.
{"formula": "Sr7GeN6", "space_group": "Pbcn", "property": "point defect", "of": {"defect": "Al on Ge's site"}, "method": {"name": "r²SCAN supercell at one k-point, searched from several starting structures in PBEsol, relaxed in VASP, given its energies by single points in our DFT code, corrected for its size, and set against HSE06's band edges", "program": "VASP 6.6.1 for the supercells' structures, with our DFT code for their energies, our DFT code for the band edges and the permittivity, and pydefect 0.10.1 for the correction", "known_error": "Twenty-four acceptors' levels were 0.26 eV from measured ones on average, and mostly too deep, and localised holes were up to 0.8 eV too deep; formation energies were 0.5 eV off for Schottky and Frenkel pairs, nearly all in halides, and a like calculation of neutral oxygen vacancies was 0.8 eV off. All those tests but the oxygen vacancies' had VASP's energies for the supercells, and not our DFT code's. The cells weren't relaxed again in our DFT code, which would usually change the energies only slightly. A capture's relaxation and emission peak are more sensitive to that."}, "notes": ["Charges from +3 to −1 were calculated, in a supercell of 112 atoms whose images lie 13.1 Å apart. There, at one mean-value k-point, away from Γ, VASP relaxed 17 defect structures with PBEsol, and then, with r²SCAN, the best at each charge that the defect held. A relaxation stops, often at its first step in the second functional, once it is predicted to gain under 4 meV more in the first or 8 meV in the second, and that gain is counted. One that runs out of steps may have up to 50 meV left. The size correction (after Kumagai and Oba) uses a static permittivity of 17 to 20 by axis.", "Aligned by the mean electrostatic potential, HSE06's valence-band top lies 0.53 eV below r²SCAN's, and its conduction-band bottom 0.03 eV below r²SCAN's, whose gap is 1.65 eV with the supercell's settings. Unless it is said below, a deep level stays put while those edges move, so its depth changes by that edge's shift.", "The remaining notes are on the crystal's structure and ground state.", "The gap in r²SCAN is typically 20 to 30% too narrow, by our tests."], "caution": "Some of these results are doubtful; see the notes after them.", "values": {"host_band_gap_eV": 2.15, "stable_charges": null, "transition_levels": [{"charges": "+2/+1", "above_valence_band_eV": null, "below_conduction_band_eV": null}, {"charges": "+1/0", "above_valence_band_eV": null, "below_conduction_band_eV": null}, {"charges": "0/-1", "above_valence_band_eV": null, "below_conduction_band_eV": null}], "formation_energy_with_fermi_level_at_valence_band_top_eV": {"+2": null, "+1": null, "0": 1.5, "-1": 2.1}, "formation_energy_with_fermi_level_in_mid_gap_eV": null, "growth_for_these_energies": {"chemical_potentials_from_elements_at_0_K_eV": {"Al": -2.71, "Ge": -1.08}, "in_equilibrium_with": ["solid Sr₂N from the Materials Project", "solid Sr₃Al₂N₄ from the Materials Project", "solid Sr₃GeN₃ from OQMD"]}, "unpaired_electrons": {"+2": null, "+1": 0, "0": 1, "-1": 0}, "capture_of_a_carrier": {"charge_before": 0, "captures": "electron", "zero_phonon_line_eV": 1.55, "relaxation_energy_eV": 0.57, "mean_phonon_energy_meV": 48, "huang_rhys_factor": 12.0, "classical_barrier_to_nonradiative_capture_eV": 0.42, "emission_peak_if_radiative_eV": 0.98, "emission_width_at_300_K_eV": 0.46}}, "structure": {"cell": {"a": 11.555, "b": 6.565, "c": 13.832}, "sites": [["Sr", "4c", 0, 0.0624, 0.25], ["Sr", "8d", 0.0383, 0.2367, 0.5211], ["Sr", "8d", 0.205, 0.3914, 0.1228], ["Sr", "8d", 0.2253, 0.3555, 0.8741], ["Ge", "4c", 0, 0.5725, 0.25], ["N", "8d", 0.0448, 0.4043, 0.3559], ["N", "8d", 0.1264, 0.2572, 0.7091], ["N", "8d", 0.1661, 0.0945, 0.9975]], "relaxed_in": "r²SCAN", "starting_structure": "a measured one from the Crystallography Open Database"}, "ground_state": {"method": "r²SCAN", "program": "our DFT code", "energy_above_hull_meV_per_atom": 0, "magnetic_order": "none"}, "notes_on_the_results": {"notes": ["The formation energies and levels are from single points in our DFT code with r²SCAN, at the same k-point, on the structures that VASP relaxed: the perfect cell's and the defect's at charges of +3, +2, +1, 0 and −1, and also as the trapped hole distorts it. The elements' energies are our DFT code's too, as the chemical potentials are. The structures, the spins, the orbitals that decide which states count and the relaxation that follows a capture are VASP's. So are r²SCAN's own gap and band edges above, and the energy by which the perfect crystal traps a carrier, which therefore compares only roughly with the energies here.", "At the level (0/−1) the hole is localised on a pair of N that were 3.14 Å apart. Its energy is taken from the orbital that it empties, in the distorted cell with that orbital filled, since r²SCAN would spread it out, and moves with the valence-band top from r²SCAN to HSE06.", "At a charge of −1, it has 4 N at 1.94 Å, where Ge had 4 N at 1.92 Å. At a charge of +2, with one unpaired electron and 84% of the atoms' spin on two N, it has 4 N at 1.82 to 1.91 Å, where Ge had 4 N at 1.92 Å, and lies 0.3 Å off the site, and 2 N atoms have moved 0.9 Å off their sites, and two N have formed a bond of 1.46 Å. At a charge of 0 the defect has the localised hole. It is shared by two N, which close from 3.14 to 2.91 Å and hold 38% of its orbital each.", "By these energies the crystal can't form from N₂ at 1000 K and 1 bar (−1.03 eV for N), so the growth that needs the least of that gas is taken, whether or not it is the best.", "At a charge of 0 the defect can capture an electron from the conduction-band bottom, which frees 1.55 eV. The atoms then move, by 2.6 amu^½ Å in mass-weighted distance, and give 0.57 eV to phonons, so the emission peaks at 0.98 eV. Of that relaxation, 0.17 eV is the correction for the cell's size, mostly for the ions' polarisation beyond it. The motion and its forces are only those within the cell. By the forces that set off that motion, the phonons' mean energy is 48 meV, and so the Huang–Rhys factor is 12. That makes the band 0.39 eV wide at half its height in the cold, and 0.46 eV at 300 K. The two states' parabolas cross 0.42 eV up, which is the classical barrier to capture without light. Any error in HSE06's gap passes into these energies. Stiff modes rule the phonons' mean energy, so the Huang–Rhys factor is a lower bound. In our tests in GaN, this method's emission peaks were 0.15 to 0.9 eV too low.", "A state at a charge of +3 isn't counted, since this method can't put a further, loosely held hole on the same footing as the trapped first one.", "The closed shell at a charge of +1 came out unstable beside a stable open one, from whose structure it wasn't started. So a lower form or spin of it may have been missed, and its energy and levels aren't settled. By this method a hole also traps itself in the perfect crystal, by perhaps 0.23 eV, so no more than the rest of its depth binds it to the defect.", "These numbers aren't settled, and are only for information. With the Fermi level at the valence-band top, the formation energy came out at 1.14 eV at a charge of +1.", "With the Fermi level less than 0.06 eV below the conduction-band bottom its energy is below zero, so it would form until it had pushed the Fermi level back.", "Its structure at a charge of +1 isn't described here, and may differ by bonds that are broken or made. Only the nearest neighbours are listed, so longer bonds may be left out.", "With two or more holes, this defect may have a lower structure than the search found, since the atoms around it can then bond or move in more ways than were tried. So the values that this is likeliest to change aren't given, and the others are for the structures that were found."]}, "run_times": {"this_property": ["Our DFT code, r²SCAN single point (56 atoms, 8 k-points): 30 s on 4 vCPUs (AMD EPYC).", "Our DFT code, HSE06 single point with band energies (56 atoms, 6 k-points, bands at 1 k-point): 3.9 min on 32 vCPUs (AMD EPYC).", "Our DFT code, r²SCAN single point with band energies (56 atoms, 45 k-points, bands at 4 k-points): 21 s on 16 vCPUs (AMD EPYC).", "Our DFT code, r²SCAN DFPT Γ-point phonons, permittivity and Born charges with their ground state (56 atoms, 16 k-points, further k-points of its own for the field's response): 6.5 min on 16 vCPUs (AMD EPYC).", "pydefect, finite-size charge corrections, 25 runs: 2 to 6 s each on 4 vCPUs, summing to 70 s.", "Our DFT code, r²SCAN single point, 7 runs (112 atoms, 1 k-point): from 61 s (charged cell) to 3.2 min (spin-polarised) on 4 vCPUs (Intel Xeon), summing to 14 min.", "Our DFT code, r²SCAN single point with band energies (56 atoms, 45 k-points, bands at 12 k-points): 2.5 min on 4 vCPUs (Intel Xeon).", "Its runs, timed or not, include those on the perfect crystal, and any on an element, but not those behind its hull of competing phases."]}}